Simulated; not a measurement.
{"series": "A free film of a compound in the phase polar orthorhombic (Pca2₁) with (001) faces, 6 layers of cations thick, in a 1×2 cell, at its crystal's own lattice, with 2 × (OH⁻ added on the polarisation's positive face and H⁺ added on its negative one) in the cell, doped with 1 × (1 Zn for the host's cation and 1 O vacancy) in the cell", "what_changes": "the compound", "about": "These values are gathered from the members' own records, and the series may have further members that aren't given here. A pair of members is compared in the methods that have both. The methods disagree on it if two put it in opposite orders, each by more than any stated margin, and it's otherwise too close to tell if one is within that margin. Signs are counted likewise. A percentage is null where the mean size is within the margin. Agreement between methods doesn't show that they're right.", "quantities": [{"quantity": "the segregation energy from the middle to the top layer, in eV for each atom of the first-named dopant", "methods_and_checks": ["Single points, in VASP unless another code is named, on r²SCAN+rVV10 structures that the learned potential PET-MAD searched, at 0 K with static nuclei. One-shot HSE06 is HSE06's energy and levels on r²SCAN+rVV10's orbitals, without self-consistency. Each member is in the lowest form that was found to keep its phase and its dopants' depth, and their sites in those needn't be alike. r²SCAN+rVV10's segregation energies, against 4 estimated from annealed surfaces (Y in ZrO2 and Al2O3, Ca in MgO and Mg in Al2O3): 143% off on average (our mark is 50%), and 3 are too large in size; 4 of 4 have the right sign. This missed our marks. Their trends across dopants, and the solution energies, are unchecked. A search with twice the effort, from another seed, found a lower form, by over 0.05 eV a cell, in 3 of 35 of the dopants' depths that keep their phase. The largest gain was 1.05 eV a cell, or 70% of their mean solution energy."], "members": [{"member": "ZrO2", "note": "Its record lists doubts. With the dopants in the middle, the bonds of a face's layer change by 0.50 Å, though the film passes our mark, so the values that count from it include that rearrangement. Its top is the polarisation's negative face.", "r²SCAN+rVV10": -0.918, "r²SCAN": -0.739, "PBEsol": -0.815, "LDA": -1.162, "one-shot HSE06": -0.72}, {"member": "Hf0.5Zr0.5O2", "note": "Its record lists doubts. With the dopants in the middle, the bonds of a face's layer change by 0.50 Å, though the film passes our mark, so the values that count from it include that rearrangement. Its top is the polarisation's negative face.", "r²SCAN+rVV10": -1.026, "r²SCAN": -0.823, "PBEsol": -0.882, "LDA": -1.253, "one-shot HSE06": -0.786}], "agreement": {"margin": 0.03, "all methods": {"on_each_member's_sign": {"agree": 2, "disagree": 0}, "on_each_pair's_order": {"agree": 1, "disagree": 0}}, "r²SCAN against r²SCAN+rVV10": {"on_each_member's_sign": {"agree": 2, "disagree": 0}, "on_each_pair's_order": {"agree": 1, "disagree": 0}, "mean_difference": 0.191, "mean_absolute_difference_as_percent_of_the_mean_size": 19.7, "mean_absolute_difference_in_changes_between_members_as_percent_of_their_mean_size": 22.2}, "PBEsol against r²SCAN+rVV10": {"on_each_member's_sign": {"agree": 2, "disagree": 0}, "on_each_pair's_order": {"agree": 1, "disagree": 0}, "mean_difference": 0.124, "mean_absolute_difference_as_percent_of_the_mean_size": 12.7, "mean_absolute_difference_in_changes_between_members_as_percent_of_their_mean_size": 38.0}, "LDA against r²SCAN+rVV10": {"on_each_member's_sign": {"agree": 2, "disagree": 0}, "on_each_pair's_order": {"agree": 1, "disagree": 0}, "mean_difference": -0.235, "mean_absolute_difference_as_percent_of_the_mean_size": 24.2, "mean_absolute_difference_in_changes_between_members_as_percent_of_their_mean_size": 15.7}, "one-shot HSE06 against r²SCAN+rVV10": {"on_each_member's_sign": {"agree": 2, "disagree": 0}, "on_each_pair's_order": {"agree": 1, "disagree": 0}, "mean_difference": 0.219, "mean_absolute_difference_as_percent_of_the_mean_size": 22.5, "mean_absolute_difference_in_changes_between_members_as_percent_of_their_mean_size": 38.9}}}, {"quantity": "the segregation energy from the middle to the bottom layer, in eV for each atom of the first-named dopant", "methods_and_checks": ["Single points, in VASP unless another code is named, on r²SCAN+rVV10 structures that the learned potential PET-MAD searched, at 0 K with static nuclei. One-shot HSE06 is HSE06's energy and levels on r²SCAN+rVV10's orbitals, without self-consistency. Each member is in the lowest form that was found to keep its phase and its dopants' depth, and their sites in those needn't be alike. r²SCAN+rVV10's segregation energies, against 4 estimated from annealed surfaces (Y in ZrO2 and Al2O3, Ca in MgO and Mg in Al2O3): 143% off on average (our mark is 50%), and 3 are too large in size; 4 of 4 have the right sign. This missed our marks. Their trends across dopants, and the solution energies, are unchecked. A search with twice the effort, from another seed, found a lower form, by over 0.05 eV a cell, in 3 of 35 of the dopants' depths that keep their phase. The largest gain was 1.05 eV a cell, or 70% of their mean solution energy."], "members": [{"member": "ZrO2", "note": "Its record lists doubts. With the dopants in the middle, the bonds of a face's layer change by 0.50 Å, though the film passes our mark, so the values that count from it include that rearrangement. Its top is the polarisation's negative face.", "r²SCAN+rVV10": -0.383, "r²SCAN": -0.302, "PBEsol": -0.265, "LDA": -0.351, "one-shot HSE06": -0.234}, {"member": "Hf0.5Zr0.5O2", "note": "Its record lists doubts. With the dopants in the middle, the bonds of a face's layer change by 0.50 Å, though the film passes our mark, so the values that count from it include that rearrangement. Its top is the polarisation's negative face.", "r²SCAN+rVV10": -0.554, "r²SCAN": -0.405, "PBEsol": -0.349, "LDA": -0.534, "one-shot HSE06": -0.24}], "agreement": {"margin": 0.03, "all methods": {"on_each_member's_sign": {"agree": 2, "disagree": 0}, "on_each_pair's_order": {"agree": 0, "disagree": 0, "too_close_to_tell": 1}}, "r²SCAN against r²SCAN+rVV10": {"on_each_member's_sign": {"agree": 2, "disagree": 0}, "on_each_pair's_order": {"agree": 1, "disagree": 0}, "mean_difference": 0.115, "mean_absolute_difference_as_percent_of_the_mean_size": 24.5, "mean_absolute_difference_in_changes_between_members_as_percent_of_their_mean_size": 39.8}, "PBEsol against r²SCAN+rVV10": {"on_each_member's_sign": {"agree": 2, "disagree": 0}, "on_each_pair's_order": {"agree": 1, "disagree": 0}, "mean_difference": 0.162, "mean_absolute_difference_as_percent_of_the_mean_size": 34.5, "mean_absolute_difference_in_changes_between_members_as_percent_of_their_mean_size": 50.9}, "LDA against r²SCAN+rVV10": {"on_each_member's_sign": {"agree": 2, "disagree": 0}, "on_each_pair's_order": {"agree": 1, "disagree": 0}, "mean_difference": 0.026, "mean_absolute_difference_as_percent_of_the_mean_size": 5.5, "mean_absolute_difference_in_changes_between_members_as_percent_of_their_mean_size": 7.0}, "one-shot HSE06 against r²SCAN+rVV10": {"on_each_member's_sign": {"agree": 2, "disagree": 0}, "on_each_pair's_order": {"agree": 0, "disagree": 0, "too_close_to_tell": 1}, "mean_difference": 0.232, "mean_absolute_difference_as_percent_of_the_mean_size": 49.4, "mean_absolute_difference_in_changes_between_members_as_percent_of_their_mean_size": 96.5}}}, {"quantity": "the solution energy in the middle, against the dopants' and the host's own compounds, in eV for each atom of the first-named dopant", "methods_and_checks": ["Single points, in VASP unless another code is named, on r²SCAN+rVV10 structures that the learned potential PET-MAD searched, at 0 K with static nuclei. One-shot HSE06 is HSE06's energy and levels on r²SCAN+rVV10's orbitals, without self-consistency. Each member is in the lowest form that was found to keep its phase and its dopants' depth, and their sites in those needn't be alike. r²SCAN+rVV10's segregation energies, against 4 estimated from annealed surfaces (Y in ZrO2 and Al2O3, Ca in MgO and Mg in Al2O3): 143% off on average (our mark is 50%), and 3 are too large in size; 4 of 4 have the right sign. This missed our marks. Their trends across dopants, and the solution energies, are unchecked. A search with twice the effort, from another seed, found a lower form, by over 0.05 eV a cell, in 3 of 35 of the dopants' depths that keep their phase. The largest gain was 1.05 eV a cell, or 70% of their mean solution energy."], "members": [{"member": "ZrO2", "note": "Its record lists doubts. With the dopants in the middle, the bonds of a face's layer change by 0.50 Å, though the film passes our mark, so the values that count from it include that rearrangement. Its top is the polarisation's negative face.", "r²SCAN+rVV10": 0.866, "r²SCAN": 0.712, "PBEsol": 0.687, "LDA": 0.927, "one-shot HSE06": 0.591}, {"member": "Hf0.5Zr0.5O2", "note": "Its record lists doubts. With the dopants in the middle, the bonds of a face's layer change by 0.50 Å, though the film passes our mark, so the values that count from it include that rearrangement. Its top is the polarisation's negative face.", "r²SCAN+rVV10": 0.892, "r²SCAN": 0.725, "PBEsol": 0.712, "LDA": 0.954, "one-shot HSE06": 0.605}], "agreement": {"margin": 0.03, "all methods": {"on_each_member's_sign": {"agree": 2, "disagree": 0}, "on_each_pair's_order": {"agree": 0, "disagree": 0, "too_close_to_tell": 1}}, "r²SCAN against r²SCAN+rVV10": {"on_each_member's_sign": {"agree": 2, "disagree": 0}, "on_each_pair's_order": {"agree": 0, "disagree": 0, "too_close_to_tell": 1}, "mean_difference": -0.161, "mean_absolute_difference_as_percent_of_the_mean_size": 18.3, "mean_absolute_difference_in_changes_between_members_as_percent_of_their_mean_size": null}, "PBEsol against r²SCAN+rVV10": {"on_each_member's_sign": {"agree": 2, "disagree": 0}, "on_each_pair's_order": {"agree": 0, "disagree": 0, "too_close_to_tell": 1}, "mean_difference": -0.179, "mean_absolute_difference_as_percent_of_the_mean_size": 20.4, "mean_absolute_difference_in_changes_between_members_as_percent_of_their_mean_size": null}, "LDA against r²SCAN+rVV10": {"on_each_member's_sign": {"agree": 2, "disagree": 0}, "on_each_pair's_order": {"agree": 0, "disagree": 0, "too_close_to_tell": 1}, "mean_difference": 0.0615, "mean_absolute_difference_as_percent_of_the_mean_size": 7.0, "mean_absolute_difference_in_changes_between_members_as_percent_of_their_mean_size": null}, "one-shot HSE06 against r²SCAN+rVV10": {"on_each_member's_sign": {"agree": 2, "disagree": 0}, "on_each_pair's_order": {"agree": 0, "disagree": 0, "too_close_to_tell": 1}, "mean_difference": -0.281, "mean_absolute_difference_as_percent_of_the_mean_size": 32.0, "mean_absolute_difference_in_changes_between_members_as_percent_of_their_mean_size": null}}}, {"quantity": "the solution energy in the top layer, against the dopants' and the host's own compounds, in eV for each atom of the first-named dopant", "methods_and_checks": ["Single points, in VASP unless another code is named, on r²SCAN+rVV10 structures that the learned potential PET-MAD searched, at 0 K with static nuclei. One-shot HSE06 is HSE06's energy and levels on r²SCAN+rVV10's orbitals, without self-consistency. Each member is in the lowest form that was found to keep its phase and its dopants' depth, and their sites in those needn't be alike. r²SCAN+rVV10's segregation energies, against 4 estimated from annealed surfaces (Y in ZrO2 and Al2O3, Ca in MgO and Mg in Al2O3): 143% off on average (our mark is 50%), and 3 are too large in size; 4 of 4 have the right sign. This missed our marks. Their trends across dopants, and the solution energies, are unchecked. A search with twice the effort, from another seed, found a lower form, by over 0.05 eV a cell, in 3 of 35 of the dopants' depths that keep their phase. The largest gain was 1.05 eV a cell, or 70% of their mean solution energy."], "members": [{"member": "ZrO2", "note": "Its record lists doubts. With the dopants in the middle, the bonds of a face's layer change by 0.50 Å, though the film passes our mark, so the values that count from it include that rearrangement. Its top is the polarisation's negative face.", "r²SCAN+rVV10": -0.052, "r²SCAN": -0.028, "PBEsol": -0.128, "LDA": -0.235, "one-shot HSE06": -0.129}, {"member": "Hf0.5Zr0.5O2", "note": "Its record lists doubts. With the dopants in the middle, the bonds of a face's layer change by 0.50 Å, though the film passes our mark, so the values that count from it include that rearrangement. Its top is the polarisation's negative face.", "r²SCAN+rVV10": -0.134, "r²SCAN": -0.098, "PBEsol": -0.17, "LDA": -0.298, "one-shot HSE06": -0.181}], "agreement": {"margin": 0.03, "all methods": {"on_each_member's_sign": {"agree": 1, "disagree": 0, "too_close_to_tell": 1}, "on_each_pair's_order": {"agree": 1, "disagree": 0}}, "r²SCAN against r²SCAN+rVV10": {"on_each_member's_sign": {"agree": 1, "disagree": 0, "too_close_to_tell": 1}, "on_each_pair's_order": {"agree": 1, "disagree": 0}, "mean_difference": 0.03, "mean_absolute_difference_as_percent_of_the_mean_size": 32.3, "mean_absolute_difference_in_changes_between_members_as_percent_of_their_mean_size": 14.6}, "PBEsol against r²SCAN+rVV10": {"on_each_member's_sign": {"agree": 2, "disagree": 0}, "on_each_pair's_order": {"agree": 1, "disagree": 0}, "mean_difference": -0.056, "mean_absolute_difference_as_percent_of_the_mean_size": 60.2, "mean_absolute_difference_in_changes_between_members_as_percent_of_their_mean_size": 48.8}, "LDA against r²SCAN+rVV10": {"on_each_member's_sign": {"agree": 2, "disagree": 0}, "on_each_pair's_order": {"agree": 1, "disagree": 0}, "mean_difference": -0.173, "mean_absolute_difference_as_percent_of_the_mean_size": 186.6, "mean_absolute_difference_in_changes_between_members_as_percent_of_their_mean_size": 23.2}, "one-shot HSE06 against r²SCAN+rVV10": {"on_each_member's_sign": {"agree": 2, "disagree": 0}, "on_each_pair's_order": {"agree": 1, "disagree": 0}, "mean_difference": -0.062, "mean_absolute_difference_as_percent_of_the_mean_size": 66.7, "mean_absolute_difference_in_changes_between_members_as_percent_of_their_mean_size": 36.6}}}, {"quantity": "the change in the top's vacuum level over the bottom's, with the dopants in the top layer, in eV", "methods_and_checks": ["Single points, in VASP unless another code is named, on r²SCAN+rVV10 structures that the learned potential PET-MAD searched, at 0 K with static nuclei. One-shot HSE06 is HSE06's energy and levels on r²SCAN+rVV10's orbitals, without self-consistency. Each member is in the lowest form that was found to keep its phase and its dopants' depth, and their sites in those needn't be alike. It hasn't been checked against measurements. A search with twice the effort, from another seed, found a lower form, by over 0.05 eV a cell, in 3 of 35 of the dopants' depths that keep their phase. The largest gain was 1.05 eV a cell, or 70% of their mean solution energy. With hydrogen on the faces, the levels depend on which of several nearly tied arrangements is lowest. In 33 of our first 94 watered films with several forms, those within 0.1 eV of each other differed by over 0.5 eV in the vacuum's step, and by up to 1.9 eV, or 30% of an ionisation energy. A doped film often has several nearly tied forms, and which is lowest can change the vacuum's step by 1 eV, or as much as its whole size."], "members": [{"member": "ZrO2", "note": "Its record lists doubts. With the dopants in the middle, the bonds of a face's layer change by 0.50 Å, though the film passes our mark, so the values that count from it include that rearrangement. Its top is the polarisation's negative face.", "r²SCAN+rVV10": 0.91, "r²SCAN": 0.91, "PBEsol": 0.88, "LDA": 0.89}, {"member": "Hf0.5Zr0.5O2", "note": "Its record lists doubts. With the dopants in the middle, the bonds of a face's layer change by 0.50 Å, though the film passes our mark, so the values that count from it include that rearrangement. Its top is the polarisation's negative face.", "r²SCAN+rVV10": 0.89, "r²SCAN": 0.89, "PBEsol": 0.86, "LDA": 0.87}], "agreement": {"margin": 0.05, "all methods": {"on_each_member's_sign": {"agree": 2, "disagree": 0}, "on_each_pair's_order": {"agree": 0, "disagree": 0, "too_close_to_tell": 1}}, "r²SCAN against r²SCAN+rVV10": {"on_each_member's_sign": {"agree": 2, "disagree": 0}, "on_each_pair's_order": {"agree": 0, "disagree": 0, "too_close_to_tell": 1}, "mean_difference": 0.0, "mean_absolute_difference_as_percent_of_the_mean_size": 0.0, "mean_absolute_difference_in_changes_between_members_as_percent_of_their_mean_size": null}, "PBEsol against r²SCAN+rVV10": {"on_each_member's_sign": {"agree": 2, "disagree": 0}, "on_each_pair's_order": {"agree": 0, "disagree": 0, "too_close_to_tell": 1}, "mean_difference": -0.03, "mean_absolute_difference_as_percent_of_the_mean_size": 3.3, "mean_absolute_difference_in_changes_between_members_as_percent_of_their_mean_size": null}, "LDA against r²SCAN+rVV10": {"on_each_member's_sign": {"agree": 2, "disagree": 0}, "on_each_pair's_order": {"agree": 0, "disagree": 0, "too_close_to_tell": 1}, "mean_difference": -0.02, "mean_absolute_difference_as_percent_of_the_mean_size": 2.2, "mean_absolute_difference_in_changes_between_members_as_percent_of_their_mean_size": null}}}]}